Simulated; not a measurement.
{"property": "binding energies and charge levels of a defect pair", "host": "zinc-blende ZnTe", "formula": "ZnTe", "space_group": "F-43m", "defect": "P on a site of Te next to P on a site of Te", "symbol": "P_Te–P_Te", "method": "The defects' values and the gaps are calculated by DFT, and not measured. The main ones are the hybrid HSE06's, with r²SCAN's beside them where those were obtained. The program is the DFT code (and for some runs version 0.2.0), a plane-wave PAW code, at 420 eV, with one mean-value k-point in each supercell. In every functional the cell is held at r²SCAN's lattice, and the host's sites and the distances between them are r²SCAN's. At each charge r²SCAN relaxed many starts in the small cell (sites, bonds made or broken, spins and random moves), and the best of those in the main cell. HSE06 then relaxed the best few at the charges that might be stable, with further starts where a carrier might settle on one atom. Charged cells have Kumagai and Oba's correction (Phys. Rev. B 89, 195205), by our own code, with the static permittivity. Band edges are the perfect crystal's in the same functional, a hybrid's from a coarse mesh plus r²SCAN's change to a fine one, and they aren't shifted to the measured gap. As a check of the size, r²SCAN's lowest structures were relaxed again in the large cell. There is no spin–orbit coupling, dispersion term or vibrational energy. Each run's spin is collinear and fixed. Open shells with no net spin were tried only on dangling bonds in a covalent crystal, or where some moments had turned over by themselves. Holes on separate anions were mostly tried only with parallel spins, so their net spin is undecided.", "known_error": "Against 60 measured levels of pairs, most of them in Si and none a deep one in an oxide, this method's HSE06 missed by 0.09 eV on average and by at most 0.42, so close levels or spins may be in the wrong order, and 14 of the 60 came out metastable or at or beyond a band's edge. Against 18 measured binding energies HSE06 missed by 0.21 eV on average and by at most 0.74, nearly always binding too strongly. Other functionals' values weren't checked against measurements. Levels in wide-gap oxides and nitrides are probably less sure, since they move with the share of exact exchange. The large cell moved about 95% of r²SCAN's levels and bindings by 0.09 eV or less, though it tends to move a layered host's further. Searching 61 defects again, with three times the random moves, found a lower state in HSE06 for 5 of them, by 0.2 to 0.5 eV, and at 7 of 183 stable charges.", "definitions": "The two parts are nearest neighbours of their kinds of site, and an interstitial lies beside its partner or on an atom beside it. A binding energy is the separate parts' energy less the pair's, so it's positive where they attract. At a fixed charge the parts share it in the cheapest way that their counted states allow, which may leave a hole (h⁺) or an electron (e⁻) to the crystal. At a given Fermi level each has its own stable charge, and electrons come and go at that level. A neutral defect is the lowest of its neutral state and its charged ones with their carriers given to the crystal, at the band's edge or self-trapped. Each charge has the lowest sites, shape and spin that were found for it, so a level may join states on unlike sites. Levels are thermodynamic. Stable charges, structures and unlabelled values are HSE06's. A level at or just beyond an edge is of a localised state, and may lie inside the real gap, above all where HSE06's is too narrow. Another functional's values are for the same charges, from its own valence band, and may lie outside its own gap. They're left out where no such state was obtained in it, or its lowest isn't counted. A state isn't counted if a carrier has over 30% of its weight spread on the far half of the atoms, so shallow, hydrogen-like levels are missing, and such a donor or acceptor shows as charged across the gap. Nor is one in which the host breaks down at an extreme charge, by joining its anions with more holes than the parts bring or by further atoms leaving their sites, though most that have a milder charge's shape do count, as do most pairs with v_O at +2. Such states weren't searched in full. A state's energy is its cell's less the perfect cell's, with its electrons exchanged at the valence band's top and no reservoir for its atoms. Its nearest atoms are in Å from its middle. An atom's moment is the spin in its share of the cell, which can be a neighbour's dangling bond's. A small v is a vacancy.", "notes_with_values_in_HSE06_unless_they_name_another_method": ["Some of these results are doubtful; see the notes after them."], "band_gap_eV": {"HSE06": 2.24, "r2SCAN": 1.79}, "binding_energies": {"at_fixed_charge": [{"reaction": "P_Te(-1) + P_Te(-1) + 3 h⁺ → P_Te–P_Te(+1)", "binding_eV": {"HSE06": 0.29}}, {"reaction": "P_Te(-1) + P_Te(-1) + 2 h⁺ → P_Te–P_Te(0)", "binding_eV": {"HSE06": 0.11}}, {"reaction": "P_Te(-1) + P_Te(-1) → P_Te–P_Te(-2)", "binding_eV": {"HSE06": -0.36, "r2SCAN": -0.35, "r2SCAN_in_the_large_cell": -0.35}}], "by_fermi_level_in_HSE06": [{"fermi_level": "the valence band's top", "reaction": "P_Te(-1) + P_Te(-1) → P_Te–P_Te(+1) + 3 e⁻", "binding_eV": {"HSE06": 0.29}}, {"fermi_level": "mid-gap", "reaction": "P_Te(-1) + P_Te(-1) → P_Te–P_Te(-2)", "binding_eV": {"HSE06": -0.36}}, {"fermi_level": "the conduction band's bottom", "reaction": "P_Te(-1) + P_Te(-1) → P_Te–P_Te(-2)", "binding_eV": {"HSE06": -0.36}}], "between_neutral_defects_in_HSE06": {"binding_eV": {"HSE06": 0.11}, "with_their_carriers_in_the_crystal": ["P_Te(-1)"]}, "further_apart_in_r2SCAN": {"charge": -2, "about": "Some pairings beyond nearest neighbours, on the nearest pair's kinds of site, each relaxed once at its spin, with no search. A negative energy means that it's bound more strongly.", "pairings": [{"sites_apart_Å": 6.11, "energy_above_the_nearest_pair_eV": {"r2SCAN": -0.11}}]}}, "stable_charges_in_HSE06": [1, 0, -2], "charge_transition_levels": [{"transition": "(+1/0)", "above_valence_band_eV": {"HSE06": 0.19}, "below_conduction_band_in_HSE06_eV": 2.05}, {"transition": "(0/-2)", "above_valence_band_eV": {"HSE06": 0.23}, "below_conduction_band_in_HSE06_eV": 2.0}], "levels_of_metastable_charges_between": [{"transition": "(0/-1)", "above_valence_band_eV": {"HSE06": 0.32}, "below_conduction_band_in_HSE06_eV": 1.92}, {"transition": "(-1/-2)", "above_valence_band_eV": {"HSE06": 0.15}, "below_conduction_band_in_HSE06_eV": 2.09}], "parts_alone": {"P_Te": {"stable_charges_in_HSE06": [-1], "charge_transition_levels": []}}, "states": [{"method": "HSE06", "charge": 4, "stable_for_fermi_levels_eV": null, "net_spin_μB": 0, "structure": "One P lies between the sites, with 1 P at 2.20 Å, 2 Te at 2.54 Å and 1 Zn at 3.23 Å. One P lies 0.56 Å from a 4-fold site of Te, with 1 P at 2.20 Å and 3 Zn at 2.35 to 2.39 Å. A 4-fold site of Te is empty, 2.33 Å from the P and 3.88 Å from the P. Those two atoms are 2.20 Å apart. Of the host's other atoms, these have drawn apart: Te–Zn from 2.65 to 3.49 Å and Zn–Te from 2.65 to 3.49 Å.", "energy_eV": {"HSE06": 12460.695}, "of_which_Kumagai_Oba_correction_eV": 1.249}, {"method": "HSE06", "charge": 3, "stable_for_fermi_levels_eV": null, "net_spin_μB": 1, "structure": "One P lies between the sites, with 1 P at 2.16 Å, 1 Te at 2.52 Å and 2 Zn at 3.07 to 3.08 Å. One P lies 0.66 Å from a 4-fold site of Te, with 1 P at 2.16 Å and 3 Zn at 2.35 to 2.44 Å. A 4-fold site of Te is empty, 2.08 Å from the P and 3.77 Å from the P. Those two atoms are 2.16 Å apart. Its largest moments, in μB, are 0.64 on P.", "energy_eV": {"HSE06": 12460.366}, "of_which_Kumagai_Oba_correction_eV": 0.652}, {"method": "HSE06", "charge": 2, "stable_for_fermi_levels_eV": null, "net_spin_μB": 0, "structure": "One P lies between the sites, with 1 P at 2.22 Å and 3 Zn at 2.32 to 2.43 Å. One P lies between the sites, with 1 P at 2.22 Å, 2 Zn at 2.35 to 2.52 Å and 1 Te at 2.57 Å. A 4-fold site of Te is empty, 1.14 Å from the P and 3.36 Å from the P. A 4-fold site of Te is empty, 3.30 Å from the P and 1.80 Å from the P. The two empty sites are 4.32 Å apart. Those two atoms are 2.22 Å apart.", "energy_eV": {"HSE06": 12459.765}, "of_which_Kumagai_Oba_correction_eV": 0.24}, {"method": "HSE06", "charge": 1, "stable_for_fermi_levels_eV": [0.0, 0.19], "net_spin_μB": 1, "structure": "One P lies between the sites, with 1 P at 2.16 Å and 3 Zn at 2.42 to 2.47 Å. One P lies between the sites, with 1 P at 2.16 Å and 3 Zn at 2.41 to 2.47 Å. A 4-fold site of Te is empty, 1.22 Å from the P and 3.29 Å from the P. A 4-fold site of Te is empty, 3.29 Å from the P and 1.22 Å from the P. The two empty sites are 4.32 Å apart. Those two atoms are 2.16 Å apart. Its largest moments, in μB, are 0.31 on P, 0.30 on P and 0.13 on Zn.", "energy_eV": {"HSE06": 12459.626}, "of_which_Kumagai_Oba_correction_eV": 0.025, "nearest_atoms": ["P -0.28 -0.77 0.77", "P -0.28 0.76 -0.76", "Zn -1.22 -0.09 -2.82", "Zn -1.22 2.82 0.09", "Zn -1.22 0.09 2.82", "Zn -1.22 -2.82 -0.09", "Zn 1.94 0.00 0.00", "Zn 2.15 3.39 -3.39", "Zn 2.15 -3.39 3.39", "Te -3.01 -1.59 -1.59", "Te -3.01 1.59 1.59"], "next_state_found": {"method": "HSE06", "higher_by_eV": {"HSE06": 0.38}, "net_spin_μB": 3, "structure": "One P lies on a 4-fold site of Te, with 4 Zn at 2.33 to 2.38 Å. One P lies on a 4-fold site of Te, with 4 Zn at 2.33 to 2.41 Å. Those two atoms are 4.17 Å apart. Its largest moments, in μB, are 0.15 on P and 0.12 on P."}}, {"method": "HSE06", "charge": 0, "stable_for_fermi_levels_eV": [0.19, 0.23], "net_spin_μB": 0, "structure": "One P lies between the sites, with 3 Zn at 2.32 to 2.40 Å and 1 Te at 2.57 Å. One P lies on a 4-fold site of Te, with 4 Zn at 2.28 to 2.34 Å. A 4-fold site of Te is empty, 1.01 Å from the P and 4.39 Å from the P. Those two atoms are 5.14 Å apart. Of the host's other atoms, these have drawn apart: Zn–Te from 2.65 to 4.01 Å.", "energy_eV": {"HSE06": 12459.814}, "of_which_Kumagai_Oba_correction_eV": 0, "nearest_atoms": ["P 1.48 -0.43 -1.26", "P -2.29 0.20 2.18", "Zn -1.18 1.86 1.10", "Zn 1.98 -0.95 0.95", "Zn -0.94 -1.10 3.58", "Zn -3.59 -1.11 0.75", "Zn -3.64 1.57 3.51", "Zn 2.39 1.47 -2.40", "Zn -0.44 -1.35 -2.38", "Te 3.30 -2.25 -1.23"], "next_state_found": {"method": "HSE06", "higher_by_eV": {"HSE06": 0.06}, "net_spin_μB": 0, "structure": "One P lies between the sites, with 3 Zn at 2.37 to 2.40 Å and 1 Te at 2.56 Å. One P lies on a 4-fold site of Te, with 4 Zn at 2.29 to 2.34 Å. Those two atoms are 4.20 Å apart. Of the host's other atoms, these have drawn apart: Zn–Te from 2.65 to 3.96 Å."}}, {"method": "HSE06", "charge": -1, "stable_for_fermi_levels_eV": null, "net_spin_μB": 1, "structure": "One P lies on a 4-fold site of Te, with 4 Zn at 2.35 to 2.58 Å. One P lies on a 4-fold site of Te, with 4 Zn at 2.33 to 2.36 Å. Those two atoms are 4.22 Å apart. Its largest moments, in μB, are 0.37 on P.", "energy_eV": {"HSE06": 12460.134}, "of_which_Kumagai_Oba_correction_eV": 0.176}, {"method": "HSE06", "charge": -2, "stable_for_fermi_levels_eV": [0.23, 2.24], "net_spin_μB": 0, "structure": "One P lies on a 4-fold site of Te, with 4 Zn at 2.32 to 2.36 Å. One P lies on a 4-fold site of Te, with 4 Zn at 2.32 to 2.36 Å. Those two atoms are 4.18 Å apart.", "energy_eV": {"HSE06": 12460.281}, "of_which_Kumagai_Oba_correction_eV": 0.546, "nearest_atoms": ["P 0.00 1.48 -1.48", "P 0.00 -1.48 1.48", "Zn 1.33 2.82 -2.82", "Zn 1.33 -2.82 2.82", "Zn -1.37 -2.84 0.18", "Zn -1.37 -0.18 2.84", "Zn -1.37 2.84 -0.18", "Zn -1.37 0.18 -2.84", "Zn 1.10 0.00 0.00"]}], "search": {"charges_tried": [-4, -3, -2, -1, 0, 1, 2, 3, 4, 5, 6], "r2SCAN_relaxations_in_the_small_cell": 524, "r2SCAN_relaxations_in_the_main_cell": 60, "HSE06_relaxations": 33}, "host_crystal": {"lattice": "relaxed in r²SCAN", "primitive_cell_Å": ["3.0569 -3.0569 0.0000", "-3.0569 0.0000 -3.0569", "3.0569 3.0569 0.0000"], "atoms_Å": ["Zn 0.0000 0.0000 0.0000", "Te 1.5284 -1.5284 -1.5284"], "static_permittivity_in_r2SCAN_xx_yy_zz": [10.5, 10.5, 10.5], "supercells": {"small": {"atoms": 64, "nearest_image_Å": 12.2}, "main": {"atoms": 216, "nearest_image_Å": 18.3, "matrix": [[-3, -6, -3], [-3, 0, 3], [-3, 0, -3]], "k_point": [0.23, -0.23, -0.25]}, "large": {"atoms": 384, "nearest_image_Å": 24.5}}}, "notes_on_the_results": {"notes_with_values_in_HSE06_unless_they_name_another_method": ["P_Te–P_Te(0) has another spin within 0.1 eV, so its spin is undecided.", "P_Te–P_Te(-1) has a state whose carrier is too diffuse for this cell (30% of it is on the far half of the atoms), which isn't counted. As the cell gives it, it would be stable by up to 0.10 eV, so a level near that band may be missing.", "For P_Te–P_Te(-1), 1 of 8 relaxations in HSE06 gave no result, so a lower state may be missing.", "For P_Te(0), 1 of 5 relaxations in HSE06 gave no result, so a lower state may be missing."]}, "run_times": ["search of many r²SCAN relaxations, four at a time, in the small cell, 13 runs (64 atoms): 936 to 3,827 s each on 16 vCPUs (AMD EPYC, Intel Xeon).", "r²SCAN relaxation, in the main cell, 62 runs: 6 to 31 s each on one H100.", "HSE06 band edges, in the primitive cell (2 atoms): 12 s on 32 vCPUs (AMD EPYC).", "r²SCAN band edges, in the primitive cell, 2 runs (2 atoms): 6 to 27 s each on 32 vCPUs (AMD EPYC).", "HSE06 relaxation, in the main cell, 33 runs: 19 to 9,066 s each on one H100.", "HSE06 relaxation, in the main cell, which ended unfinished: 329 s on 16 vCPUs (AMD EPYC).", "HSE06 run in the DFT code that was repeated with more memory, which ended unfinished: 2,140 s on 60 vCPUs (AMD EPYC).", "r²SCAN relaxation, in the large cell, 6 runs: 12 to 35 s each on one H100."]}